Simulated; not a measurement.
{"formula": "GaSiF5", "space_group": "Immm", "property": "band gap", "method": {"name": "HSE06, without phonons or spin–orbit coupling, but for the values that name the coupling", "program": "dft"}, "notes": ["Coordinates of k are in the reciprocal axes of the conventional cell."], "structure": {"cell": {"a": 3.575, "b": 7.304, "c": 8.301}, "sites": [["Ga", "2a", 0, 0, 0], ["Si", "2c", 0.5, 0.5, 0], ["F", "2d", 0.5, 0, 0.5], ["F", "4h", 0, 0.2283, 0.5], ["F", "4i", 0, 0, 0.3013]], "relaxed_in": "r²SCAN", "starting_structure": "a calculated one from the Alexandria database"}, "values": {"band_gap_eV": 4.91, "gap_type": "indirect", "valence_top_at": "zone-boundary point k = (0.5, 0.5, 0)", "conduction_bottom_at": "zone-boundary point k = (0.5, 0, 0.5)", "least_direct_gap_eV": 4.94, "least_direct_gap_at": "zone-boundary point k = (0.5, 0.5, 0)", "band_gap_with_spin_orbit_eV": 4.91}, "ground_state": {"method": "r²SCAN", "program": "dft", "energy_above_hull_meV_per_atom": 131, "band_gap_eV": 4.21, "magnetic_order": "none"}, "notes_on_the_results": {"notes": ["Spin–orbit coupling doesn't change the gap in r²SCAN on this structure, and so is taken not to change HSE06's."], "on_the_method": {"known_error": "In our tests on ten ionic halides to which it gave 4 to 6 eV, HSE06 was 1.1 to 2.6 eV narrower than the measured band gap."}}, "run_times": {"this_property": ["HSE06 single point with band energies (7 atoms, 81 k-points, bands at 3 k-points): 10 s on 16 vCPUs (AMD EPYC).", "r²SCAN+SOC single point with band energies (7 atoms, 80 k-points, with a search for the band edges over many further k-points): 8 s on 16 vCPUs (AMD EPYC).", "Together these used 4.8 vCPU-minutes.", "Of these, the runs added for a study of the band edges with spin–orbit coupling (methods run: r²SCAN+SOC) used 2.1 vCPU-minutes.", "A calculation may also rest on runs that weren't added for it."]}}